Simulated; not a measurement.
{"formula": "SeCl4", "space_group": "C2/c", "property": "relaxed structure and ground state", "method": {"name": "r²SCAN+D4", "program": "dft", "in_general": "The crystal is relaxed with density functional theory in a plane-wave PAW code, using r²SCAN+D4, with spin. That is r²SCAN, a meta-GGA functional, with the D4 correction for dispersion forces. DFT starts from a learned potential's guess (PET-MAD or PET-OMat) where that lies near the starting structure, and from the starting structure too where the guess goes far. A few collinear magnetic orders are tried wherever a moment survives, and the relaxation keeps the starting symmetry unless such an order lowers it. All this is at 0 K, for perfectly ordered crystals, without zero-point energy, spin–orbit coupling or a Hubbard U. D4 adds an attraction between pairs of atoms, whose strength goes by their elements, their numbers of neighbours and their estimated charges, and a term for triples. For many elements the pairs' strength can change abruptly with the number of neighbours, which put steps of up to 40 meV per atom in the energies of their measured crystals as we scaled the cells. Such steps turned up with Be, Na, Mg, K, Ca, Cr, Mn, Fe, Co, Ni, Rb, Sr, Tc, Ru, Pd, In, Sn, Cs, Ba, Eu, Re, Os, Tl and Pb, though seldom with some of them. Smaller ones, of up to about 7 meV per atom, also turned up with some of the other elements, most often Mo and W."}, "values": {"volume_Å3_per_atom": 27.08, "density_g_per_cm3": 2.71, "formation_energy_eV_per_atom": -0.498, "band_gap_eV": 3.13, "least_direct_gap_eV": 3.19, "magnetic_order": "none"}, "structure": {"cell": {"a": 16.418, "b": 10.009, "c": 14.77, "beta": 116.79}, "sites": [["Se", "8f", 0.0017, 0.2318, 0.3911], ["Se", "8f", 0.1406, 0.4772, 0.8187], ["Cl", "8f", 0.0007, 0.493, 0.8742], ["Cl", "8f", 0.0009, 0.0124, 0.3758], ["Cl", "8f", 0.1085, 0.2446, 0.0645], ["Cl", "8f", 0.1147, 0.2439, 0.5439], ["Cl", "8f", 0.1281, 0.2564, 0.8094], ["Cl", "8f", 0.1289, 0.2485, 0.3142], ["Cl", "8f", 0.2388, 0.4922, 0.7558], ["Cl", "8f", 0.2403, 0.4833, 0.9802]], "relaxed_in": "r²SCAN+D4", "starting_structure": "a measured one from the Crystallography Open Database", "before_relaxation": {"space_group": "C2/c", "cell": {"a": 16.548, "b": 9.81, "c": 15.029, "beta": 116.95}, "sites": [["Se", "8f", 0.0031, 0.2327, 0.3896], ["Se", "8f", 0.1404, 0.4714, 0.8175], ["Cl", "8f", 0.0012, 0.486, 0.8734], ["Cl", "8f", 0.0019, 0.0126, 0.3757], ["Cl", "8f", 0.1036, 0.2456, 0.0665], ["Cl", "8f", 0.114, 0.2448, 0.5376], ["Cl", "8f", 0.1299, 0.2492, 0.8092], ["Cl", "8f", 0.1309, 0.2475, 0.3143], ["Cl", "8f", 0.2363, 0.4841, 0.7573], ["Cl", "8f", 0.239, 0.4748, 0.9737]]}}, "measured": ["Measured at an unlisted temperature: a = 16.548 Å, b = 9.810 Å, c = 15.029 Å and β = 116.95° (Zeitschrift für Naturforschung B 36, 1516, 1981; COD 7221331). The relaxed volume is 0.4% smaller. In the measured cell, the relaxed fractional coordinates put every atom within 0.13 Å of its measured place."], "notes_on_the_results": {"notes": ["Relaxed SeCl₄: space group C2/c, 40 atoms in the primitive cell, 27.08 Å³ per atom, 2.71 g/cm³", "Neighbours: Se1 and Se2 have 6 Cl (3 at 2.19 to 2.22 and 3 at 2.75 to 2.82 Å) [SeCl₃ trigonal pyramid]. Cl1 has 3 Se (1 at 2.75, 1 at 2.76 and 1 at 2.77 Å). Cl2, Cl3, Cl4, Cl5, Cl7 and Cl8 have 1 Se at 2.19 to 2.22 Å. Cl6 has 3 Se (1 at 2.75, 1 at 2.79 and 1 at 2.82 Å).", "The strongest bonds, judged by their lengths, form separate Se₄Cl₁₆ groups, and the shortest contact between those is Cl–Cl at 3.57 Å.", "Formation energy: −0.498 eV per atom, from trigonal Se (space group P3_121) and Cl₂ molecules.", "Magnetism: no moments survive from a start with parallel spins.", "Band gap (r²SCAN+D4): 3.13 eV, indirect, from a point near k = (0.75, 0, −0.56) to the zone-boundary point k = (0.5, 0.5, 0). The least direct gap is 3.19 eV, at a point near k = (0.06, 0.48, −0.02). Here k is in the reciprocal axes of the conventional cell."]}, "run_times": {"this_calculation": ["The learned potential PET-MAD, first guess at the structure, which DFT may not use (40 atoms): 12 s on 4 vCPUs (AMD EPYC).", "r²SCAN+D4 single point (40 atoms, 15 k-points, spin-polarised): 75 s on 16 vCPUs (Intel Xeon).", "r²SCAN+D4 relaxation, 2 runs (40 atoms): 27 s (48 k-points, 2 steps) and 30 s (15 k-points, 8 steps) on 16 vCPUs (Intel Xeon).", "r²SCAN+D4 single point with band energies, 5 runs (40 atoms, 15 k-points): from 15 s (bands at 15 k-points) to 1.9 min (bands at 30 k-points) on 16 vCPUs, summing to 4.2 min.", "Together these used 1.7 vCPU-hours."]}}